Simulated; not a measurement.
{"step": "O–H → H on another O, sought towards the channel's middle, in a cell of charge +1", "site": "one of the stack's own O atoms", "place": "5.2 Å into the amorphous Al₂O₃ from interface 1, amorphous In₃GaZn₂O₈ under amorphous Al₂O₃", "stack": "amorphous Al₂O₃ on amorphous In₃GaZn₂O₈", "series": ["a proton's hop in amorphous Al₂O₃, towards the channel's middle, in a stack of amorphous Al₂O₃ on amorphous In₃GaZn₂O₈, by its depth at interface 1, amorphous In₃GaZn₂O₈ under amorphous Al₂O₃"], "model": "The clean cell has 270 atoms and is 11.0 × 11.0 Å in the plane. It repeats 15 Å of amorphous In₃GaZn₂O₈ and 12 Å of amorphous Al₂O₃, with no vacuum. The periodic stack has 15 Å of amorphous In₃GaZn₂O₈ and 12 Å of amorphous Al₂O₃, with two abrupt interfaces and no hydrogen. Both glasses were melted and quenched together, with walls to keep their cations from mixing, on the learned potential NEP89, and then annealed on the learned potential PET-MAD, while a restraint kept the layers from polarising along the normal. This one was chosen from 8 that r²SCAN relaxed, by their energies, gaps, built-in fields and odd coordinations. It was quenched as InGaZnO₄, and In then replaced half of the Ga, evenly in depth and on the sites with more neighbours. r²SCAN aged it by keeping whichever of 882 local disturbances lowered it, and relaxed its atoms and its period at a fixed area. The glass rearranged on that replacement, with atoms moving by up to 2.1 Å, so a site may have other neighbours than in the InGaZnO₄ stack. It is one model of many possible local structures.", "method": "Plane-wave PAW DFT in our DFT code, with waves that fade out about a cutoff of 510 eV and end at 561, the one k-point (¼, ¼, ¼) and 0.01 eV of Gaussian smearing. A model of springs sketched routes for this step, with its possible partners and the sides from which they meet. A learned potential followed those, and proposed 4 routes. The meta-GGA r²SCAN took a single point at each one's top, and relaxed the ends of the lowest 1, with all atoms free in a fixed lattice. It ran a climbing-image nudged elastic band of five inner images on 1 of them. The screened hybrid HSE06 then relaxed that route's ends and band again. The values in the double range-separated hybrid HISS are single points on HSE06's structures. A charge's periodic images are removed by this study's own solution of Komsa and Pasquarello's model for layered dielectrics. A band edge is the bulk's in the same functional, lined up by the potential in its layer. Every functional's start, top and end were solved with a search for lower electronic states. This is one step at one site of one model, and another mechanism can be lower. The energies have no vibrations, tunnelling or temperature.", "known_errors": "Against 10 measured activation energies of H₂'s reaction with dangling bonds and of the H's loss, with zero-point terms, HSE06 was 0.35 eV off on average (16% of their size). That missed our marks, but beat predicting no change between like cases. The others' mean misses were: HISS 0.36 eV (17%), r²SCAN 0.39 eV (18%). At the Si and Ge of a channel, its barriers counted from H₂ in the gas were on average 0.33 eV too low (21%), and its energies to free an H atom 0.48 eV too high (18%). Some of the measured barriers count from H₂ dissolved in the oxide, which could move that first error by 0.1 eV (6%) either way. Those are all in Si, SiGe, SiC or SiO₂, and no other material's, passivant's or step's energy was checked. In 162 cases drawn at random, a wider search from another seed found a top over 0.1 eV lower in r²SCAN for 11, by up to 1.05 eV (65% of its barrier). In 124 cases, VASP's r²SCAN barrier on the same structures differed by 0.01 eV on average (0.9%).", "notes": ["The two paths differ in whether Zn44–O264 and Zn44–O104 change, so some of the functionals' spread may come from that."], "conventions": "The reaction energy is the end's less the start's. Each is this route's own local minimum, with the reactants or the products side by side, and their lowest form can lie well under it. Atoms keep their numbers in the clean stack, but for added ones and the site's own H, which follow those, and z runs across the layers. Each near atom is given in one periodic image, so a bond may cross the cell's edge. An IAO charge is an atom's charge in our DFT code's intrinsic atomic orbitals. This thin cell's gap is wider than the bulk's, so it can hold a carrier on atoms that it would leave in a thick layer.", "bonds_in_HSE06": {"broken": ["Zn44–O264", "O79–H271", "Al171–O205", "Al176–O228"], "formed": ["Zn44–O104", "O79–Al161", "O79–Al174", "O205–H271"]}, "barrier_eV": {"HSE06": 0.49, "HISS": 0.52, "r²SCAN": 0.48}, "reverse_barrier_eV": {"HSE06": 0.7, "HISS": 0.75, "r²SCAN": 0.67}, "reaction_energy_eV": {"HSE06": -0.21, "HISS": -0.23, "r²SCAN": -0.2}, "agreement_of_the_functionals": {"spread_of_the_barrier": "0.04 eV, or 8% of HSE06's barrier", "all_give_the_reaction_energy_one_sign": true}, "paths": {"HSE06": {"distance_along_it_angstrom": [0.0, 0.67, 1.28, 1.93, 2.31, 2.72, 3.14], "uncorrected_energy_eV": [0.0, 0.08, 0.35, 0.51, 0.06, -0.16, -0.19], "lengths_angstrom": {"Zn44–O104": [2.56, 2.29, 2.24, 2.21, 2.21, 2.22, 2.24], "Zn44–O264": [2.12, 2.37, 2.44, 2.49, 2.5, 2.46, 2.43], "O79–Al161": [2.52, 2.35, 2.2, 2.08, 2.03, 2.02, 2.0], "O79–Al174": [2.51, 2.54, 2.49, 2.38, 2.16, 2.0, 1.98], "O79–H271": [0.98, 0.97, 0.97, 1.12, 1.55, 1.92, 2.04], "Al171–O205": [1.95, 2.03, 2.56, 3.0, 3.05, 3.11, 3.23], "Al176–O228": [2.05, 2.09, 2.17, 2.24, 2.26, 2.31, 2.36], "O205–H271": [2.67, 2.44, 1.98, 1.33, 1.0, 0.97, 0.98]}}, "r²SCAN": {"distance_along_it_angstrom": [0.0, 0.58, 1.12, 1.71, 2.08, 2.48, 2.88], "uncorrected_energy_eV": [0.0, 0.1, 0.34, 0.49, 0.08, -0.16, -0.18], "lengths_angstrom": {"O79–Al161": [2.47, 2.29, 2.18, 2.07, 2.02, 2.01, 1.99], "O79–Al174": [2.54, 2.55, 2.5, 2.41, 2.2, 2.02, 1.99], "O79–H271": [0.98, 0.97, 0.98, 1.13, 1.56, 1.92, 2.03], "Al171–O205": [1.95, 2.1, 2.6, 2.98, 3.03, 3.07, 3.2], "Al176–O228": [2.07, 2.13, 2.2, 2.27, 2.29, 2.35, 2.38], "O205–H271": [2.63, 2.35, 1.96, 1.34, 1.01, 0.98, 0.98]}}}, "hydrogen's_vibrations_in_r²SCAN": {"moving_atoms_with_all_others_held": ["H271"], "harmonic_modes_per_cm": {"start": [725, 1002, 3384], "top": ["127i", 1201, 1863], "end": [585, 1254, 3292]}, "zero_point_energy_to_add_eV": {"barrier": {"H": -0.127, "D": -0.09}, "reverse_barrier": {"H": -0.128, "D": -0.091}, "reaction_energy": {"H": 0.001, "D": 0.001}}}, "rates": {"about": "Estimates as (kT/h) exp(−barrier/kT), with any zero-point term above, and with no entropy or tunnelling. They are for atoms that already lie as at that end, so the supply of a reactant isn't in them. A barrier under 0.15 eV has none, nor has a path with no top between its ends, or an end that is held or that lies over a dip. The isotope ratio is from the harmonic partition functions of the modes above. An error of 0.1 eV is a factor of 18 at 125 °C, and of 6 at 400 °C.", "forward at 125 °C": {"log10_per_second": {"HSE06": 8.3, "HISS": 7.9, "r²SCAN": 8.5}, "spread_in_decades": 0.6, "rate_over_that_with_D_for_every_moving_H": 3.3}, "forward at 400 °C": {"log10_per_second": {"HSE06": 10.4, "HISS": 10.2, "r²SCAN": 10.5}, "spread_in_decades": 0.3, "rate_over_that_with_D_for_every_moving_H": 2.2}, "reverse at 125 °C": {"log10_per_second": {"HSE06": 5.7, "HISS": 5.0, "r²SCAN": 6.1}, "spread_in_decades": 1.1, "rate_over_that_with_D_for_every_moving_H": 3.3}, "reverse at 400 °C": {"log10_per_second": {"HSE06": 8.9, "HISS": 8.5, "r²SCAN": 9.1}, "spread_in_decades": 0.6, "rate_over_that_with_D_for_every_moving_H": 2.2}}, "electrons_in_HSE06": {"gap of amorphous In₃GaZn₂O₈, eV": 2.26, "start": {"iao_charges": {"H271": 0.39, "O79": -0.76, "O205": -0.9}}, "top": {"iao_charges": {"H271": 0.39, "O79": -0.8, "O205": -0.91}}, "end": {"iao_charges": {"H271": 0.4, "O79": -0.88, "O205": -0.79}}}, "ends_in_HSE06": {"start": [{"atom": "H271", "bonds_angstrom": {"O79": 0.976}}, {"atom": "O79", "bonds_angstrom": {"H271": 0.976, "Al154": 1.838, "Al156": 1.95}, "bond_angles_degrees": [101.2, 109.0, 118.8]}, {"atom": "O205", "bonds_angstrom": {"Al183": 1.751, "Al154": 1.775, "Al171": 1.949}, "bond_angles_degrees": [95.3, 120.5, 136.9]}], "end": [{"atom": "H271", "bonds_angstrom": {"O205": 0.983}}, {"atom": "O79", "bonds_angstrom": {"Al154": 1.806, "Al174": 1.977, "Al161": 1.995, "Al156": 2.001}, "bond_angles_degrees": [92.6, 93.7, 94.2, 99.8, 125.6, 133.3]}, {"atom": "O205", "bonds_angstrom": {"H271": 0.983, "Al183": 1.752, "Al154": 1.827}, "bond_angles_degrees": [96.9, 102.7, 160.0]}]}, "near_atoms_in_HSE06_angstrom": {"start": {"H271": [-0.19, 0.09, 0.56], "O79": [0.06, 0.96, 0.2], "O205": [0.52, -0.6, -1.92], "Al154": [-0.24, 0.97, -1.62], "O71": [-1.65, -0.56, 1.41], "Al156": [1.93, 1.51, 0.28], "Al183": [0.37, -2.24, -1.31], "Al161": [-1.69, 1.2, 1.99], "O228": [2.67, 0.0, -0.49], "O210": [1.38, 1.71, -2.0], "O220": [1.74, -2.58, -0.25], "O215": [-1.82, 0.68, -2.37], "Al145": [-2.5, -1.89, 0.38], "O212": [2.22, 1.15, 2.01], "O199": [-1.09, -2.8, -0.44], "O251": [0.55, -1.15, 3.13], "O98": [-0.93, 2.88, -1.57], "Al174": [-0.4, 3.43, 0.12], "Al171": [2.27, 0.13, -2.37], "O217": [-1.64, 2.85, 1.27], "O196": [1.29, 3.23, 0.41], "O244": [-0.47, 1.39, 3.31], "O122": [0.28, -3.13, -2.81], "O229": [2.89, -1.47, -2.91], "Al176": [4.54, 0.86, -0.54], "O264": [-1.22, -4.03, -4.92], "Zn44": [-2.03, -4.21, -6.87], "O104": [-1.5, -4.37, -9.38]}, "top, those over 0.1 Å from the start": {"H271": [0.0, 0.0, 0.0], "O79": [-0.03, 1.06, 0.37], "O205": [-0.05, -0.66, -1.15], "Al154": [-0.39, 1.02, -1.53], "O71": [-1.7, -0.68, 1.44], "Al183": [0.25, -2.33, -1.09], "Al161": [-1.51, 1.12, 1.83], "O228": [2.57, 0.0, -0.54], "O210": [1.23, 1.57, -2.11], "O215": [-1.86, 0.71, -2.46], "Al145": [-2.53, -1.98, 0.43], "O199": [-1.2, -3.03, -0.37], "Al171": [2.48, 0.31, -2.42], "O122": [0.27, -3.0, -2.71], "O229": [2.82, -1.38, -2.87], "Al176": [4.63, 0.88, -0.47], "O264": [-1.12, -3.85, -4.87], "Zn44": [-2.02, -4.21, -7.17]}, "end, those over 0.1 Å from the start": {"H271": [-0.42, -0.64, -0.01], "O79": [-0.12, 1.34, 0.34], "O205": [-0.2, -0.74, -0.96], "Al154": [-0.42, 1.02, -1.42], "O71": [-1.62, -0.68, 1.37], "Al183": [0.24, -2.43, -1.09], "Al161": [-1.48, 1.17, 1.79], "O228": [2.49, -0.04, -0.55], "O210": [1.17, 1.49, -2.12], "O220": [1.73, -2.67, -0.2], "Al145": [-2.54, -2.01, 0.44], "O199": [-1.21, -3.08, -0.36], "Al174": [-0.37, 3.3, 0.15], "Al171": [2.49, 0.3, -2.42], "O196": [1.38, 3.28, 0.34], "O122": [0.23, -2.94, -2.74], "O229": [2.82, -1.38, -2.88], "Al176": [4.66, 0.88, -0.46], "O264": [-1.13, -3.88, -4.89], "Zn44": [-2.01, -4.22, -7.14]}}, "run_times": ["r²SCAN relaxation in our DFT code (270 atoms): 64 s on 16 vCPUs (AMD EPYC).", "r²SCAN single point with a search for lower states in our DFT code, 4 runs (270 to 271 atoms): 129 to 236 s each on 16 vCPUs (AMD EPYC).", "sketches of the reaction's routes from a model of springs: 3 s on 2 vCPUs (AMD EPYC).", "searches for saddles and their ends with a learned potential, and not DFT (271 atoms): 26 s on one shared H100.", "r²SCAN single point in our DFT code, 4 runs (271 atoms): 50 to 62 s each on 16 vCPUs (AMD EPYC).", "r²SCAN relaxation of a reaction's end in our DFT code, 2 runs (271 atoms): 97 to 120 s each on 16 vCPUs (AMD EPYC).", "r²SCAN elastic band in our DFT code (271 atoms): 845 s on 16 vCPUs (AMD EPYC).", "HSE06 relaxation in our DFT code (270 atoms): 32 s on one H200.", "HSE06 single point with a search for lower states in our DFT code (270 atoms): 598 s on 32 vCPUs (AMD EPYC).", "HSE06 relaxation of a reaction's end in our DFT code, 2 runs (271 atoms): 25 to 28 s each on one H200.", "HSE06 elastic band in our DFT code (271 atoms): 92 s on one H100.", "HSE06 single point with a search for lower states in our DFT code (271 atoms): 39 s on one H100.", "HSE06 single point with a search for lower states in our DFT code, 2 runs (271 atoms): 39 to 42 s each on one H200.", "HISS single point with a search for lower states in our DFT code, 2 runs (271 atoms): 59 to 74 s each on one H100.", "HISS single point with a search for lower states in our DFT code (270 atoms): 909 s on 32 vCPUs (Intel Xeon).", "HISS single point with a search for lower states in our DFT code (271 atoms): 57 s on one H200.", "r²SCAN displacements of hydrogen in our DFT code, 3 runs (271 atoms): 216 to 266 s each on 16 vCPUs (AMD EPYC)."]}